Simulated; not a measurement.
{"formula": "Ba3CaAu", "space_group": "Pm-3m", "property": "Bader charges", "method": {"name": "r²SCAN, with Bader's analysis of the density", "program": "our DFT code", "known_error": "In our tests on over 100 crystals, our DFT code's and VASP's mean charges of an element differed by 0.01 e in the median, and by about 0.3 e at most, in perchlorates, where our DFT code's match a calculation with all the electrons."}, "notes": ["A Bader charge is not an oxidation state: in a salt it's usually smaller, and in an alloy it also counts how the atoms share the space.", "Our own script averages the atoms' charges, and gives any maximum of the density on a bond between two like atoms of a non-metal or metalloid to those atoms.", "Electrons between the atoms, as in an electride, count as an atom's unless the density has a maximum there.", "The values leave out spin–orbit coupling."], "structure": {"cell": {"a": 6.458}, "sites": [["Ba", "3c", 0, 0.5, 0.5], ["Ca", "1a", 0, 0, 0], ["Au", "1b", 0.5, 0.5, 0.5]], "relaxed_in": "r²SCAN", "starting_structure": "a calculated one from the Alexandria database"}, "values": {"mean_charges_e": {"Ba": 0.92, "Ca": -1.06, "Au": -1.7}, "mean_basin_volumes_Å3": {"Ba": 43.1, "Ca": 91.9, "Au": 48.1}}, "ground_state": {"method": "r²SCAN", "program": "our DFT code", "energy_above_hull_meV_per_atom": 68, "magnetic_order": "none"}, "run_times": {"this_property": ["Our DFT code, r²SCAN single point with Bader charges (5 atoms, 500 k-points): 16 s on 4 vCPUs (Intel Xeon)."]}}